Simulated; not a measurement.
{"formula": "Ba3Lu2O5F2", "space_group": "I4/mmm", "property": "orbital make-up of the electronic states", "method": {"name": "r²SCAN, with Löwdin's projections of the states", "program": "our DFT code", "known_error": "In our tests on 61 crystals, our DFT code and VASP agreed within 0.05 eV on a centre and 1 point on a share nine times in ten, but another choice of orbitals often changes a share by 10 to 60% of itself, and typically moves a centre by 0.1 eV, or by 0.3 for an early metal's d and 0.7 for a metal's p."}, "notes": ["Our DFT code projects the states on free atoms' orbitals, made orthogonal by Löwdin's method, and our own script averages over energy, so counts and shares are approximate.", "A shell's centre is the mean energy of the middle 80% of its filled states, over all its element's atoms, and its marks are the means around their 10% and 90% points. Its count includes its share of the bonds, so a formally empty shell has one too.", "What a shell has below the lowest energy that is counted, as in the 2s bands of N, O and F, is left out, so its count can be short.", "Energies are from the valence-band top, and states are counted down to −12 eV, or −17 for Ba 5p. A shell may have gaps between its marks, so its centre is a mean and needn't be a level. Weight in a distant band can pull a mark far out, and the centre too.", "The shares of the highest filled and the lowest empty state are means over any states that are degenerate with them. Those within 0.3 eV can differ, since a flatter band nearby can outweigh that state.", "The empty d shell of Ba is projected on for the shares, and not for the counts.", "The d shells of Ba and Lu are wide enough to take in part of the neighbours' states, so their weight in the filled states can be too high.", "r²SCAN puts Lu's filled 4f levels too high, so their centre is too shallow, and their share of the highest filled states can be too high.", "These states are calculated without spin–orbit coupling, which would split Ba 5p and Lu 4f.", "The remaining notes are on the crystal's structure and ground state.", "The gap in r²SCAN is typically 20 to 30% too narrow, by our tests."], "caution": "Some of these results are doubtful; see the notes after them.", "structure": {"cell": {"a": 4.319, "c": 22.347}, "sites": [["Ba", "2a", 0, 0, 0], ["Ba", "4e", 0, 0, 0.1762], ["Lu", "4e", 0, 0, 0.4061], ["O", "2b", 0, 0, 0.5], ["O", "8g", 0, 0.5, 0.1055], ["F", "4e", 0, 0, 0.2966]], "relaxed_in": "r²SCAN", "starting_structure": "a calculated one, made by putting other elements into a structure from the Materials Project or the Crystallography Open Database and relaxing it with the learned potential PET-OMat"}, "values": {"filled_shells": {"Ba 5p": {"electrons_per_atom": 5.9, "centre_eV": -11.57, "lower_mark_eV": -12.1, "upper_mark_eV": -10.8}, "Lu 5d": {"electrons_per_atom": 1.3, "centre_eV": -2.44, "lower_mark_eV": -5.0, "upper_mark_eV": -1.2}, "Lu 4f": {"electrons_per_atom": 14.0, "centre_eV": -1.43, "lower_mark_eV": -2.1, "upper_mark_eV": -0.8}, "O 2p": {"electrons_per_atom": 5.1, "centre_eV": -1.79, "lower_mark_eV": -2.9, "upper_mark_eV": -0.5}, "F 2p": {"electrons_per_atom": 5.8, "centre_eV": -4.35, "lower_mark_eV": -4.6, "upper_mark_eV": -3.9}}, "shares_within_0.3_eV_of_the_valence_band_top_percent": {"O 2p": 62, "Lu 4f": 32, "Lu 5d": 2, "Ba 5d": 1, "F 2p": 1, "the rest": 2}, "shares_within_0.3_eV_of_the_conduction_band_bottom_percent": {"Ba 5d": 38, "O 2p": 3, "Lu 5d": 1, "the rest": 58}, "shares_of_the_highest_filled_state_percent": {"O 2p": 67, "Lu 4f": 29, "Lu 5d": 2, "F 2p": 1, "the rest": 2}, "shares_of_the_lowest_empty_state_percent": {"Lu 5d": 2, "O 2p": 1, "Ba 5d": 1, "the rest": 96}}, "ground_state": {"method": "r²SCAN", "program": "our DFT code", "energy_above_hull_meV_per_atom": 1, "magnetic_order": "none"}, "notes_on_the_results": {"notes": ["The highest energy at which Ba 5p holds most of the states is −11.03 eV, and the next band begins 6.30 eV above that.", "The rest of the states lies in shells that aren't named, such as most elements' outer s, or in no orbital, as between the atoms. At the conduction-band bottom it is so large that the named shells are a poor description. Most metals' empty p shells aren't projected on, so their neighbours' counts and shares take in part of that weight."]}, "run_times": {"this_property": ["Our DFT code, r²SCAN single point with density of states, 2 runs (12 atoms, 6×6×6 k-mesh, 13×13×13 k-mesh for the density of states): 31 to 43 s each on 16 vCPUs (Intel Xeon).", "Of these, the runs added for the analysis of the shells (methods run: r²SCAN) used 8.3 vCPU-minutes.", "Of these, the runs added for the analysis of the band edges (methods run: r²SCAN) used 11 vCPU-minutes.", "A calculation may also rest on runs that weren't added for it."]}}